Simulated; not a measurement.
{"formula": "C6H10CoO6", "space_group": "C2/c", "property": "Bader charges", "method": {"name": "r²SCAN+U+rVV10 (U = 2.3 eV on Co), with Bader's analysis of the density", "program": "our DFT code", "known_error": "In our tests on over 100 crystals, our DFT code's and VASP's mean charges of an element differed by 0.01 e in the median, and by about 0.3 e at most, in perchlorates, where our DFT code's match a calculation with all the electrons."}, "notes": ["Sites are numbered by element in the order of the structure's list, and are given only where an element's atoms differ by 0.05 e or more.", "A Bader charge is not an oxidation state: in a salt it's usually smaller, and in an alloy it also counts how the atoms share the space.", "Our own script averages the atoms' charges, and gives any maximum of the density on a bond between two like atoms of a non-metal or metalloid to those atoms.", "The remaining notes are on the crystal's structure and ground state.", "In our tests on oxides, the gap in r²SCAN with a U missed measured ones by 0.5 eV on average, and was about as often too wide as too narrow.", "r²SCAN+U+rVV10 can choose the wrong magnetic order, or give one to a crystal that really has none."], "caution": "The crystal's structure or ground state is in some doubt; see the notes after the results.", "values": {"mean_charges_e": {"Co": 1.49, "H": 0.18, "C": 0.7, "O": -1.25}, "charges_of_unlike_sites_e": {"H1": 0.12, "H2": 0.03, "H3": 0.05, "H4": 0.03, "H5": 0.64, "C1": -0.05, "C2": 0.47, "C3": 1.69, "O1": -1.26, "O2": -1.2, "O3": -1.27}, "mean_basin_volumes_Å3": {"Co": 9.2, "H": 5.2, "C": 8.3, "O": 14.3}}, "structure": {"cell": {"a": 15.441, "b": 7.02, "c": 8.114, "beta": 115.57}, "sites": [["Co", "4c", 0.25, 0.25, 0], ["H", "8f", 0.041, 0.163, 0.9281], ["H", "8f", 0.0653, 0.3194, 0.4102], ["H", "8f", 0.0872, 0.4657, 0.2531], ["H", "8f", 0.1751, 0.298, 0.388], ["H", "8f", 0.1992, 0.4863, 0.6424], ["C", "8f", 0.041, 0.0423, 0.0114], ["C", "8f", 0.1199, 0.3968, 0.3861], ["C", "8f", 0.136, 0.0229, 0.651], ["O", "8f", 0.1394, 0.1582, 0.7551], ["O", "8f", 0.1602, 0.4571, 0.0201], ["O", "8f", 0.2106, 0.0642, 0.1604]], "relaxed_in": "r²SCAN+U+rVV10 (U = 2.3 eV on Co)", "starting_structure": "a measured one from the Crystallography Open Database"}, "ground_state": {"method": "r²SCAN+U+rVV10", "program": "our DFT code", "energy_above_hull_meV_per_atom": 171, "magnetic_order": "antiferromagnetic"}, "notes_on_the_results": {"notes": ["The remaining notes are on the crystal's structure and ground state.", "The lowest calculated mixture of competing phases rests on the fitted energy of Co, with which that metal's compounds are usually off by 0.1 eV for each of its atoms, and seldom by over 0.3. Alloys and other metal-rich compounds of Co are left out in r²SCAN+U+rVV10, and one of them might lower the mixture."]}, "run_times": {"this_property": ["Our DFT code, r²SCAN+U+rVV10 single point with Bader charges (46 atoms, 120 k-points, spin-polarised): 2.1 min on 16 vCPUs (Intel Xeon)."]}}